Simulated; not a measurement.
{"formula": "CsCdPuS3", "space_group": "Cmcm", "property": "Bader charges", "method": {"name": "r²SCAN+rVV10, with Bader's analysis of the density", "program": "our DFT code", "known_error": "In our tests on over 100 crystals, our DFT code's and VASP's mean charges of an element differed by 0.01 e in the median, and by about 0.3 e at most, in perchlorates, where our DFT code's match a calculation with all the electrons."}, "notes": ["A Bader charge is not an oxidation state: in a salt it's usually smaller, and in an alloy it also counts how the atoms share the space.", "Our own script averages the atoms' charges, and gives any maximum of the density on a bond between two like atoms of a non-metal or metalloid to those atoms.", "The values leave out spin–orbit coupling.", "The remaining notes are on the crystal's structure and ground state.", "A partly filled 5f shell has several states in r²SCAN, and a calculation can end in one that is up to 0.1 eV per atom above the lowest, with another gap and another ranking of the magnetic orders.", "r²SCAN puts the filled 5f levels of plutonium too high and the empty ones too low, so the real gap may be much wider than r²SCAN's.", "r²SCAN+rVV10 can choose the wrong magnetic order, or give one to a crystal that really has none."], "caution": "The crystal's structure or ground state is in some doubt; see the notes after the results.", "structure": {"cell": {"a": 4.204, "b": 15.216, "c": 10.927}, "sites": [["Cs", "4c", 0, 0.2607, 0.25], ["Cd", "4c", 0, 0.5428, 0.25], ["Pu", "4a", 0, 0, 0], ["S", "4c", 0, 0.9438, 0.25], ["S", "8f", 0, 0.3813, 0.5489]], "relaxed_in": "r²SCAN+rVV10", "starting_structure": "a calculated one from the Alexandria database"}, "values": {"mean_charges_e": {"Cs": 0.82, "Cd": 0.78, "Pu": 1.81, "S": -1.14}, "mean_basin_volumes_Å3": {"Cs": 37.8, "Cd": 18.8, "Pu": 20.6, "S": 32.5}}, "ground_state": {"method": "r²SCAN+rVV10", "program": "our DFT code", "energy_above_hull_meV_per_atom": 1, "magnetic_order": "ferromagnetic", "kind_of_order_is_decided_in_this_method": false}, "notes_on_the_results": {"notes": ["The remaining notes are on the crystal's structure and ground state.", "The ground state's moments on plutonium are the spins alone, without the orbital moments that spin–orbit coupling brings. The real moments on plutonium, and their order, may be quite different, or they may vanish.", "The magnetic order is undecided, since the lowest states are too close to rank with confidence."]}, "run_times": {"this_property": ["Our DFT code, r²SCAN+rVV10 single point with Bader charges (12 atoms, 120 k-points, spin-polarised): 61 s on 16 vCPUs (Intel Xeon)."]}}